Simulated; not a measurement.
{"formula": "Ti4SnS8", "space_group": "R-3m", "property": "surface energy and work function", "of": {"face": "(0 1 -1 2)", "terminations": ["2 S, with 2 Ti at 0.14 Å beneath it as cut", "2 S, with Ti2Sn at 0.13 Å beneath it as cut"]}, "method": {"name": "r²SCAN on a slab", "program": "dft", "known_error": "In our r²SCAN tests on four faces of Fe and Ni, work functions were 0.25 to 1.0 eV too low, and Fe's mean surface energy matched measurement; other magnets' are untested."}, "notes": ["The slab was started in the crystal's magnetic order, and no other was tried at the face.", "The surface stress is rough: in our test on one face of a metal, it went from 0.8 to 1.9 N/m with the mesh and the thickness.", "The moments are sizes, for each element's outermost atoms, however deep those lie. Each is within a sphere whose radius is about 0.4 of its atom's shortest bond, so a change in that bond at the face changes the value by that alone.", "The cut breaks 7.4 Ti–S (2.43 to 2.45 Å) and 1.9 Sn–S (2.78 Å) bonds per nm², for the two new faces together.", "The slab's two sides differ, so its energy and stress are their means, and any pair of numbers is in the order of the terminations.", "The slab is bare and stoichiometric. A learned potential (PET-OMat) chose its cut and starting positions, from which r²SCAN relaxed it, with its middle held. A reconstruction may have been missed, and no other thickness was tried.", "The values leave out spin–orbit coupling.", "The remaining notes are on the crystal's structure and ground state.", "Without a U, r²SCAN can turn an insulating sulfide or selenide with moments into a metal, as r²SCAN did GaV₄S₈ in our tests, though most such metals had no gap in HSE06 either."], "caution": "Some of these results are doubtful; see the notes after them.", "structure": {"cell": {"a": 6.872, "c": 20.342}, "sites": [["Ti", "3a", 0, 0, 0], ["Ti", "9e", 0.5, 0, 0], ["Sn", "3b", 0, 0, 0.5], ["S", "6c", 0, 0, 0.2645], ["S", "18h", 0.1664, 0.8336, 0.0709]], "relaxed_in": "r²SCAN", "starting_structure": "a calculated one from the Alexandria database", "slab": {"atoms": 39, "thickness_A": 15.4, "surface_cell": {"a": 6.87, "b": 7.86, "gamma": 90.0}}}, "values": {"mean_surface_energy_J_per_m2": 0.35, "work_function_eV": [5.21, 4.58], "mean_tensile_surface_stress_averaged_over_directions_N_per_m": 0.4, "outer_atoms_move_out_from_slab_middle_A": [{"S": {"least": 0.08, "greatest": 0.43}}, {"S": 0.31}], "moment_within_spheres_of_topmost_atoms_μB": [{"Ti": 0.1}, {"Ti": 0.25}], "their_moment_within_spheres_in_the_crystal_μB": [{"Ti": 0.17}, {"Ti": 0.29}]}, "ground_state": {"method": "r²SCAN", "program": "dft", "energy_above_hull_meV_per_atom": 15, "magnetic_order": "ferromagnetic", "kind_of_order_is_decided_in_this_method": false}, "notes_on_the_results": {"notes": ["The atoms of so soft a crystal can stay where the learned potential left them, with forces under the limit, so the outer atoms' moves are unsure.", "The remaining notes are on the crystal's structure and ground state.", "The magnetic order is undecided, since the lowest states are too close to rank with confidence. DFT often gives a metal weak moments that the real one lacks, so this one's may not be real."]}, "run_times": {"this_property": ["The learned potential PET-OMat, first guess at the structure, which DFT may not use (13 atoms): 9 s on 4 vCPUs (AMD EPYC).", "The learned potential PET-OMat, screening and relaxations of candidate slabs, 3 runs (at most 96 atoms): from 94 s (1 face) to 4.6 min (13 faces) on 16 vCPUs (AMD EPYC), summing to 8.2 min.", "r²SCAN relaxation in a fixed cell, 3 runs (spin-polarised, cell with vacuum): from 93 s (39 atoms, 30 k-points, 6 steps) to 4.7 min (52 atoms, 24 k-points, 6 steps) on 16 vCPUs, summing to 9.5 min.", "r²SCAN single point, 6 runs (spin-polarised): from 88 s (13 atoms, 768 k-points) to 3.8 min (26 atoms, 400 k-points) on 16 vCPUs (Intel Xeon), summing to 14 min.", "Together these used 8.4 vCPU-hours.", "These runs were for 3 cuts of its faces together."]}}